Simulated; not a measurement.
{"formula": "Cd4Te2SeS", "space_group": "I-42m", "property": "surface energy and band edges", "of": {"face": "(0 0 1)", "terminations": ["half a plane of Cd, with SeS at 1.40 Å beneath it as cut", "half a plane of Cd, with 2 Te at 1.70 Å beneath it as cut"]}, "method": {"name": "r²SCAN+rVV10 on a slab, with HSE06 for the band edges that are marked so", "program": "dft", "known_error": "In our tests on ten faces, ionisation energies were on average 0.4 eV off in HSE06 and 0.8 in r²SCAN, and up to 1.1 and 1.7 too low (MgO), and seven faces' affinities 0.3 and 0.4 eV off on average, and up to 0.9 and 1.2; the surface energy is untested."}, "notes": ["The cut leaves half of one plane on each side, and a face that ends in a whole plane can have very different values.", "The cut breaks 5.1 Cd–Te (2.79 Å), 2.5 Cd–S (2.57 Å) and 2.5 Cd–Se (2.68 Å) bonds per nm², for the two new faces together.", "The slab's two sides differ, so its energy and stress are their means, and any pair of numbers is in the order of the terminations.", "The slab is bare and stoichiometric. A learned potential (PET-OMat) chose its cut and starting positions, from which r²SCAN+rVV10 relaxed it, with its middle held. A reconstruction may have been missed.", "The remaining notes are on the crystal's structure and ground state.", "Without spin–orbit coupling, a narrow gap in r²SCAN+rVV10 of a compound of Sb, Te, Hg or Tl can be too wide as well as too narrow.", "With spin–orbit coupling a gap in r²SCAN+rVV10 is usually too narrow, so it needn't be nearer the real one than the gap without."], "caution": "Some of these results are doubtful; see the notes after them.", "values": {"mean_surface_energy_J_per_m2": 0.52, "ionisation_energy_eV": [5.52, 5.35], "electron_affinity_eV": [4.6, 4.42], "ionisation_energy_hse06_eV": [5.75, 5.58], "electron_affinity_hse06_eV": [4.38, 4.2], "mean_tensile_surface_stress_averaged_over_directions_N_per_m": 0.0, "outer_atoms_move_out_from_slab_middle_A": [{"Cd": -1.23}, {"Cd": -1.55}]}, "structure": {"cell": {"a": 6.262, "c": 12.422}, "sites": [["Cd", "8i", 0.2426, 0.2426, 0.3871], ["Te", "4d", 0, 0.5, 0.25], ["Se", "2a", 0, 0, 0], ["S", "2b", 0, 0, 0.5]], "relaxed_in": "r²SCAN+rVV10", "starting_structure": "a calculated one from the Alexandria database", "slab": {"atoms": 32, "thickness_A": 24.8, "surface_cell": {"a": 6.26, "b": 6.26, "gamma": 90.0}}}, "ground_state": {"method": "r²SCAN+rVV10", "program": "dft", "energy_above_hull_meV_per_atom": 26, "magnetic_order": "none"}, "notes_on_the_results": {"notes": ["Relaxing moves Cd atoms by up to 1.6 Å, so the values are of a face that has rearranged, and may no longer end as it was cut.", "The values leave out spin–orbit coupling, which takes the crystal's gap from 0.93 to 0.72 eV, and can move both band edges."]}, "run_times": {"this_property": ["The learned potential PET-OMat, first guess at the structure, which DFT may not use (8 atoms): 9 s on 4 vCPUs (AMD EPYC).", "The learned potential PET-OMat, screening and relaxations of candidate slabs, 3 runs (at most 128 atoms): from 24 s (1 face) to 3.5 min (13 faces) on 16 vCPUs, summing to 4.5 min.", "r²SCAN+rVV10 relaxation in a fixed cell, 6 runs (cell with vacuum): from 44 s (32 atoms, 16 k-points, 5 steps) to 2.5 min (64 atoms, 8 k-points, 5 steps) on 16 vCPUs (AMD EPYC), summing to 7.4 min.", "r²SCAN+rVV10 single point, 13 runs: from 12 s (24 atoms, 9 k-points, cell with vacuum) to 2.5 min (32 atoms, 81 k-points, cell with vacuum) on 16 vCPUs, summing to 12 min.", "r²SCAN+rVV10 single point, 3 runs: from 23 s (8 atoms, 128 k-points) to 43 s (24 atoms, 9 k-points, cell with vacuum) on 4 vCPUs (AMD EPYC), summing to 96 s.", "r²SCAN+rVV10 single point with band energies, 3 runs (cell with vacuum): from 71 s (40 atoms, 16 k-points, bands at 13 k-points) to 3.8 min (64 atoms, 10 k-points, bands at 14 k-points) on 16 vCPUs (AMD EPYC), summing to 6.2 min.", "r²SCAN+rVV10 single point with band energies (8 atoms, 75 k-points, bands at 1 k-point): 12 s on 4 vCPUs (AMD EPYC).", "HSE06 single point with band energies (8 atoms, 75 k-points, bands at 1 k-point): 24 s on 16 vCPUs (AMD EPYC).", "HSE06 single point (40 atoms, 3 k-points, cell with vacuum): 15 min on 32 vCPUs (AMD EPYC).", "HSE06 single point, 2 runs (24 atoms, 9 k-points, cell with vacuum): 14 to 20 min each on 16 vCPUs (AMD EPYC).", "Together these used 25 vCPU-hours.", "These runs were for 3 cuts of its faces together."]}}